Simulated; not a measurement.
{"formula": "La2LuSe3", "space_group": "P-3m1", "property": "optical response and colour of a metal", "method": {"name": "r²SCAN+rVV10", "program": "dft", "known_error": "In our tests on 21 metals, its reflectance near 633 nm missed the measured one by 4 percentage points in the median, but by 19 to 28 in copper, TiN and AuAl₂, and in an earlier test by 38 in VN."}, "notes": ["The spectrum is that of independent particles, without local fields or spin–orbit coupling. The free electrons' damping isn't calculated, but taken as 0.1 eV. The transitions between bands are smeared by 0.1 eV, and their lifetimes, which would smooth peaks and dips, are left out.", "A reflectance is a flat surface's at normal incidence, and the colour is that of its mirror reflection in daylight. They and ε are means over polarisations. The film is free-standing and has that mean ε, and the sunlight is AM1.5G. The sphere is far smaller than the wavelength, and a value for a range is a mean over photon energy.", "r²SCAN+rVV10 misplaces the f levels of La, so the transitions from or to them are unreliable.", "The lowest plasmon is taken as the first energy at which ε₁ rises through zero with an ε₂ under 2, or under 5 if that zero is sharp. The strongest peak of energy loss can lie far higher. Over 8 eV ε₁ often grazes zero, so the plasmon can be many eV wide, and another zero could have counted. Its energy hasn't been tested against measurement."], "structure": {"cell": {"a": 4.141, "c": 10.459}, "sites": [["La", "2d", "1/3", "2/3", 0.327], ["Lu", "1a", 0, 0, 0], ["Se", "1b", 0, 0, 0.5], ["Se", "2d", "1/3", "2/3", 0.8564]], "relaxed_in": "r²SCAN+rVV10", "starting_structure": "a calculated one from the Open Quantum Materials Database"}, "values": {"unscreened_plasma_energy_of_free_electrons_eV": 5.07, "least_unscreened_plasma_energy_over_polarisations_eV": 4.91, "polarisation_of_plasmon_and_onset": "none, as they are those of the mean ε", "lowest_plasmon_eV": 11.99, "interband_onset_eV": null, "reflectance_percent": {"450 nm": 20, "550 nm": 30, "633 nm": 52, "650 nm": 56}, "permittivity_at_633_nm": {"ε1": -2.7, "ε2": 3.0}, "interband_ε2": {"0.5 eV": 32, "0.75 eV": 9.3, "1 eV": 4.2, "1.25 eV": 2.6, "1.5 eV": 2.6, "2 eV": 2.6, "3 eV": 1.7, "5 eV": 6.9}, "plasmonic_quality_−ε1/ε2_at_633_nm": 0.91, "colour_CIELAB": {"L*": 65, "a*": 8, "b*": 22, "C*": 23}, "sunlight_absorbed_by_an_opaque_piece_percent": 39, "daylight_through_a_10_nm_film_percent": 69, "width_of_hyperbolic_range_eV": 0.0, "absorption_of_a_small_sphere_in_water_um2_per_um3": {"400 to 700 nm": 41, "700 to 1350 nm": 12}, "mean_interband_ε2_from_800_to_2500_nm": 7.4}, "ground_state": {"method": "r²SCAN+rVV10", "program": "dft", "energy_above_hull_meV_per_atom": 9, "magnetic_order": "none"}, "notes_on_the_results": {"notes": ["The free electrons' plasma energy is 5.07 eV (4.9 across c and 5.4 along c). The mean ε₁ first rises through zero at 2.63 eV, but with an ε₂ of 2.9 that is too damped to count as a plasmon. With such a loss a zero counts only if its width is under a fifth of its energy, and this one's width is 1.68 eV. The lowest zero that is sharp, or has little loss, is the plasmon at 11.99 eV.", "Up to 8 eV, the mean ε₂ of the transitions between bands has local peaks of 3.6 at 2.3 eV and 9.5 at 5.9 eV. It is already over 1 at 0.3 eV, the lowest energy that is looked at, so no onset is given. A clear window, in which it stays under 1 just above the plasmon, is looked for only where the plasmon lies under 5 eV.", "At 633 nm, by axis, ε is −2.6 + 3.3i across c and −3.0 + 2.3i along c. Depending on the polarisation, it reflects 48% across c and 58% along c, a contrast of 10 points.", "Between 0.5 and 5 eV, a small sphere of it in water absorbs with its most prominent peak at 1.93 eV, where its cross-section for each volume is 68 μm² per μm³ and ε is −3.3 + 2.4i for the polarisation that absorbs most. The sphere's plasmon needs ε₁ near −3.5 and a small ε₂.", "From 2.42 eV to 2.75 eV, ε₁ is negative for one polarisation and positive for another, and that is the widest of several such stretches. But to count as hyperbolic it has to be larger in size than ε₂ in both, and no such range is 0.05 eV wide. Within that stretch it comes nearest at 2.54 eV, where ε is −0.65 + 3.6i across c and 0.47 + 2.4i along c."]}, "run_times": {"this_property": ["r²SCAN+rVV10 single point with independent-particle optics (6 atoms, 540 k-points, 121 bands, k·p interpolation between the k-points): 1.9 min on 4 vCPUs (Intel Xeon)."]}}